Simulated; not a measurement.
{"formula": "Sr3PtI3", "space_group": "P2_1/m", "property": "relaxed structure and formation energy", "method": {"name": "r²SCAN+rVV10", "program": "our DFT code"}, "notes": ["A learned potential took the relaxation's first steps, and DFT finished it. No distortion of lower symmetry was looked for, except any that an order of spins or orbitals brings, so the crystal may be unstable against one.", "The values with spin–orbit coupling rest on a further run, with no atom moved and the spins started along c. All the others leave it out. In our tests on six compounds, our DFT code and VASP differed by 0.01 eV per atom on average in the coupling's effect on the formation energy.", "The hull is built from a list of measured and predicted phases of these elements, in the same method. Most of those were relaxed by a learned potential and then loosely by DFT, which in a few left the potential's cell as it was.", "In our tests the cohesive energies of 22 transition metals missed by 0.4 eV per atom on average, and a compound carries its elements' errors in proportion.", "The states at the Fermi level are averaged over about 0.1 eV.", "A label such as Sr1 counts that element's sites, in the structure's order.", "The formation energy is relative to fcc Sr (ferromagnetic in r²SCAN+rVV10, unlike the real metal; the moments lower that metal by about 8 meV per Sr atom), fcc Pt and solid I₂.", "Our list of phases has no other structure of this formula, so none was compared.", "Without a U, r²SCAN+rVV10 can turn an insulating oxide or halide with moments into a metal."], "caution": "Some of these results are doubtful; see the notes after them.", "structure": {"cell": {"a": 9.284, "b": 4.505, "c": 12.834, "beta": 92.85}, "sites": [["Sr", "2e", 0.1012, 0.25, 0.3886], ["Sr", "2e", 0.1351, 0.25, 0.8598], ["Sr", "2e", 0.6645, 0.25, 0.3699], ["Pt", "2e", 0.1192, 0.25, 0.6255], ["I", "2e", 0.1278, 0.25, 0.1238], ["I", "2e", 0.6139, 0.25, 0.6301], ["I", "2e", 0.6136, 0.25, 0.116]], "relaxed_in": "r²SCAN+rVV10", "before_relaxation": {"source": "a calculated one from the Alexandria database", "space_group": "P2_1/m", "cell": {"a": 9.518, "b": 4.583, "c": 13.026, "beta": 92.79}, "sites": [["Sr", "2e", 0.0987, 0.25, 0.3898], ["Sr", "2e", 0.1303, 0.25, 0.8567], ["Sr", "2e", 0.6643, 0.25, 0.3704], ["Pt", "2e", 0.1201, 0.25, 0.6241], ["I", "2e", 0.123, 0.25, 0.1229], ["I", "2e", 0.6148, 0.25, 0.6273], ["I", "2e", 0.6249, 0.25, 0.1182]]}}, "values": {"formation_energy_eV_per_atom": -1.504, "energy_above_hull_meV_per_atom": 26, "cohesive_energy_eV_per_atom": 3.83, "band_gap_eV": 0.0, "states_at_fermi_level_per_eV_per_atom": 0.32, "unenhanced_sommerfeld_coefficient_mJ_per_K2_per_mol_of_atoms": 0.74, "density_g_per_cm3": 5.19, "volume_Å3_per_atom": 38.3, "magnetic_order": "ferromagnetic", "kind_of_order_is_decided_in_this_method": false, "net_moment_μB_per_formula_unit": 0.7, "formation_energy_with_spin_orbit_eV_per_atom": -1.47, "band_gap_with_spin_orbit_eV": 0.0, "states_at_fermi_level_with_spin_orbit_per_eV_per_atom": 0.35, "dimensions_of_bonding": 3, "is_polar": false, "nearest_neighbours_Å": {"Sr–Pt": 3.0, "Sr–I": 3.25}, "neighbours": {"Sr1": "3 Pt at 3.04 Å and 3 I (1 at 3.42 and 2 at 3.49 Å)", "Sr2": "1 Pt at 3.00 Å and 5 I (2 at 3.25, 2 at 3.34 and 1 at 3.39 Å)", "Sr3": "2 Pt at 3.02 Å and 4 I (1 at 3.27, 1 at 3.39 and 2 at 3.43 Å)", "Pt": "6 Sr (1 at 3.00, 2 at 3.02 and 3 at 3.04 Å) [octahedron, angles 84 to 97°]", "I1": "4 Sr (2 at 3.34, 1 at 3.39 and 1 at 3.42 Å)", "I2": "5 Sr (1 at 3.39, 2 at 3.43 and 2 at 3.49 Å)", "I3": "3 Sr (2 at 3.25 and 1 at 3.27 Å)"}, "lowest_mixture_of_other_formulas": [{"formula": "Sr2PtI", "space_group": "P2_1/m", "share_of_atoms": 0.571, "formation_energy_eV_per_atom": -1.219, "structure_is_by_analogy": true}, {"formula": "SrI2", "space_group": "Pnma", "share_of_atoms": 0.429, "formation_energy_eV_per_atom": -1.944, "structure_is_from": "the Materials Project"}], "energy_above_that_mixture_meV_per_atom": 26}, "notes_on_the_results": {"notes": ["Through its 3 I, Sr1 shares an edge with 1 Sr, and corners with 9 Sr (Sr–I–Sr 78 to 177°). Through its 5 I, Sr2 shares edges with 4 Sr, and corners with 5 Sr (Sr–I–Sr 81 to 177°). Through its 4 I, Sr3 shares edges with 3 Sr, and corners with 8 Sr (Sr–I–Sr 78 to 176°). That count leaves out Pt.", "The magnetic order is undecided, since a rougher run with opposed spins, which are slight within the atomic spheres, ended near or below parallel spins and wasn't followed up. DFT often gives a metal weak moments that the real one lacks, so this one's may not be real."], "on_the_method": {"known_error": "On compounds with a large volume per atom in our tests, it missed measured formation enthalpies by 0.06 eV per atom and volumes by 1.7% on average. Its competing phases and elements may have used any of our builds. Put on one zero, their energies agreed within 0.13 meV per atom in nine of ten, but about one magnetic run in fifty ended in another state."}}, "run_times": {"relaxation_and_ground_state": ["The learned potential PET-MAD, first guess at the structure, which DFT may not use (14 atoms): 15 s on 4 vCPUs (AMD EPYC).", "Our DFT code, r²SCAN+rVV10 single point (14 atoms, 16 k-points, spin-polarised): 47 s on 4 vCPUs (Intel Xeon).", "Our DFT code, r²SCAN+rVV10 single point, 10 runs (light settings): from 4 s (14 atoms, 60 k-points) to 63 s (28 atoms, 36 k-points, spin-polarised) on 16 vCPUs, summing to 4.5 min.", "Our DFT code, r²SCAN+rVV10 relaxation, 2 runs (14 atoms, spin-polarised): 94 s (72 k-points, 6 steps) and 1.7 min (168 k-points, 4 steps) on 16 vCPUs (Intel Xeon).", "Our DFT code, r²SCAN+rVV10 single point with band energies, 3 runs (14 atoms, 168 k-points, spin-polarised): from 42 s (bands at 15 k-points) to 85 s (bands at 138 k-points) on 16 vCPUs (Intel Xeon), summing to 3.0 min.", "Our DFT code, r²SCAN+rVV10 single point with density of states (14 atoms, 48 k-points, 384-point k-mesh for the density of states, spin-polarised): 17 s on 16 vCPUs (AMD EPYC).", "Our DFT code, r²SCAN+rVV10+SOC single point with density of states (14 atoms, 48 k-points, 384-point k-mesh for the density of states): 4.3 min on 16 vCPUs (Intel Xeon).", "Together these used 4.1 vCPU-hours."]}}